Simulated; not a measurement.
{"formula": "Ca2Pt3Si", "space_group": "R-3m", "property": "electric field gradients and quadrupole couplings", "method": {"name": "r²SCAN", "program": "dft", "known_error": "These runs use's own PAW data, which differ from the ground state's."}, "notes": ["The gradients are for atoms at rest. Vzz is the tensor's principal value of largest size. A coupling is the size of eQVzz/h, for the isotope's tabulated quadrupole moment Q (Stone, IAEA, INDC(NDS)-0833, 2021).", "Spin–orbit coupling is left out, which can move the gradients at and beside Pt. In our tests it moved some heavy elements' by next to nothing, and Bi's in Bi₂Se₃ by over half.", "We haven't compared a gradient at Pt with measurement, so the known error doesn't cover it."], "caution": "Some of these results are doubtful; see the notes after them.", "values": {"sites": {"Ca": {"Vzz_1e21_V_per_m2": 0.28, "asymmetry": 0.0, "isotope": "43Ca", "quadrupole_coupling_size_MHz": 0.28, "highest_NQR_line_MHz": 0.06}, "Pt": {"Vzz_1e21_V_per_m2": -18.4, "asymmetry": 0.88, "Vzz_axis": "at 47° to its shortest bond (to Si)"}, "Si": {"Vzz_1e21_V_per_m2": 0.14, "asymmetry": 0.0}}}, "structure": {"cell": {"a": 5.572, "c": 11.991}, "sites": [["Ca", "6c", 0, 0, 0.3747], ["Pt", "9d", 0.5, 0, 0.5], ["Si", "3a", 0, 0, 0]], "relaxed_in": "r²SCAN", "starting_structure": "a calculated one from the Open Quantum Materials Database"}, "ground_state": {"method": "r²SCAN", "program": "dft", "energy_above_hull_meV_per_atom": 5, "magnetic_order": "none"}, "notes_on_the_results": {"notes": ["By Löwdin's projections in the DFT code, Pt's d orbitals hold 9.04 electrons, and dxy + dx²−y² − (dxz + dyz)/2 − dz² is +0.12, with z along the axis of Vzz. These counts move charge from anions to cations, so they compare only between sites with like neighbours, and to about 0.03 electron. A positive imbalance makes Vzz more positive, but uneven p orbitals, which aren't counted, often outweigh it.", "The gradient at Pt is what is left of large parts that cancel.", "At Ca and Si, a coarser mesh of k-points may change the gradient by up to a quarter, or by 0.04 × 10²¹ V/m² where it is small.", "Where the asymmetry is near 1, Vzz's sign and axis say little."]}, "run_times": {"this_property": ["r²SCAN single point with electric field gradients (6 atoms, 16×16×16 k-mesh): 50 s on 4 vCPUs (Intel Xeon).", "r²SCAN single point with electric field gradients on a coarser k-mesh as a check (6 atoms, 13×13×13 k-mesh): 21 s on 4 vCPUs (Intel Xeon).", "r²SCAN single point (6 atoms, 10×10×10 k-mesh): 21 s on 4 vCPUs (AMD EPYC).", "Together these used 6.1 vCPU-minutes."]}}